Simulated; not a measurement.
{"formula": "ThCl4", "space_group": "I4_1/amd", "property": "point defect", "of": {"defect": "Ta on Th's site"}, "method": {"name": "r²SCAN+rVV10 supercell at one k-point, searched from several starting structures in PBEsol, corrected for its size, and set against HSE06's band edges", "program": "VASP 6.6.1, with our DFT code for the band edges and the permittivity, and pydefect 0.10.1 for the correction"}, "notes": ["Charges from +1 to −1 were calculated, in a supercell of 50 atoms whose images lie 11.3 Å apart. There, at one mean-value k-point, away from Γ, VASP relaxed 13 defect structures with PBEsol, and then, with r²SCAN+rVV10, the best at each charge that the defect held. A relaxation stops, often at its first step in the second functional, once it is predicted to gain under 4 meV more in the first or 8 meV in the second, and that gain is counted. One that runs out of steps may have up to 50 meV left. The size correction (after Kumagai and Oba) uses a static permittivity of 6.5 to 11.2 by axis.", "Where Ta has a partly filled d or f shell, its levels are less sure, since r²SCAN misplaces such a shell. Much of the conduction-band bottom lies on Th, whose 5f levels r²SCAN+rVV10 misplaces, so the defect's levels are less sure than usual.", "Each charge's spin was chosen at a k-point that splits degenerate levels, and in PBEsol unless another came close there, so a higher one may be the true one. Only the nearest neighbours are listed, so longer bonds may be left out. HSE06 often makes so wide a gap too narrow, by a few tenths of an eV or, in the widest, by over 2 eV, so levels may lie further from one edge or both than is given, and one just inside the true gap may be missed. The edges' error also passes into the formation energies of charged states, and of those with a shallow or localised carrier.", "The remaining notes are on the crystal's structure and ground state.", "A real form can lie above another if it is made at high pressure or temperature. DFT can also misrank two forms, as r²SCAN puts rutile above anatase, and hcp Co above bcc.", "The gap of a halide in r²SCAN+rVV10 is typically 25 to 35% too narrow, by our tests.", "With spin–orbit coupling a gap in r²SCAN+rVV10 is usually too narrow, so it needn't be nearer the real one than the gap without."], "caution": "Some of these results are doubtful; see the notes after them.", "structure": {"origin_choice": 2, "cell": {"a": 8.508, "c": 7.46}, "sites": [["Th", "4a", 0, 0.75, 0.125], ["Cl", "16h", 0, 0.0629, 0.2024]], "relaxed_in": "r²SCAN+rVV10", "starting_structure": "a measured one from the Crystallography Open Database"}, "values": {"host_band_gap_eV": 5.32, "stable_charges": [1, 0, -1], "transition_levels": [{"charges": "+1/0", "above_valence_band_eV": 2.66, "below_conduction_band_eV": 2.66}, {"charges": "0/-1", "above_valence_band_eV": 3.63, "below_conduction_band_eV": 1.68}], "formation_energy_with_fermi_level_at_valence_band_top_eV": {"+1": -0.99, "0": 1.67, "-1": 5.3}, "formation_energy_with_fermi_level_in_mid_gap_eV": 1.67, "growth_for_these_energies": {"favours_the_defect": "most", "chemical_potentials_from_elements_at_0_K_eV": {"Ta": -1.21, "Th": -5.9}, "in_equilibrium_with": ["solid TaCl₅ from the Materials Project", "solid Ta₂Cl₅ from the Materials Project"]}, "unpaired_electrons": {"+1": 0, "0": 1, "-1": 2}, "capture_of_a_carrier": {"charge_before": 0, "captures": "hole", "zero_phonon_line_eV": 2.66, "relaxation_energy_eV": 0.75, "mean_phonon_energy_meV": 28, "huang_rhys_factor": null, "classical_barrier_to_nonradiative_capture_eV": 1.21, "emission_peak_if_radiative_eV": 1.91, "emission_width_at_300_K_eV": 0.49}}, "ground_state": {"method": "r²SCAN+rVV10", "program": "our DFT code", "energy_above_hull_meV_per_atom": 14, "magnetic_order": "none"}, "notes_on_the_results": {"notes": ["Aligned by the mean electrostatic potential, HSE06's valence-band top lies 0.52 eV below r²SCAN+rVV10's, and its conduction-band bottom 0.57 eV above r²SCAN+rVV10's, whose gap is 4.22 eV with the supercell's settings. These values leave out spin–orbit coupling, which narrows the ground state's gap by 0.13 eV. Unless it is said below, a deep level stays put while those edges move, so its depth changes by that edge's shift.", "At a charge of +1, it has 8 Cl at 2.40 to 2.72 Å, where Th had 8 Cl at 2.72 to 2.92 Å. At a charge of 0, with one unpaired electron and 94% of the atoms' spin on one Ta, it has 7 Cl at 2.40 to 2.66 Å, where Th had 8 Cl at 2.72 to 2.92 Å (of which 1 Cl is now 3.89 Å away), and lies 0.4 Å off the site. At a charge of −1, with two unpaired electrons and 92% of the atoms' spin on one Ta, it has 7 Cl at 2.48 to 2.68 Å, where Th had 8 Cl at 2.72 to 2.92 Å (of which 1 Cl is now 3.92 Å away), and lies 0.4 Å off the site.", "At a charge of 0 the defect can capture a hole from the valence-band top, which frees 2.66 eV. The atoms then move, by 9.3 amu^½ Å in mass-weighted distance, and give 0.75 eV to phonons, so the emission peaks at 1.91 eV. Of that relaxation, 0.31 eV is the correction for the cell's size, mostly for the ions' polarisation beyond it. The motion and its forces are only those within the cell. By the forces that set off that motion, the phonons' mean energy is 28 meV, and so the Huang–Rhys factor is 27. That makes the band 0.34 eV wide at half its height in the cold, and 0.49 eV at 300 K. The two states' parabolas cross 1.2 eV up, which is the classical barrier to capture without light. Any error in HSE06's gap passes into these energies. Stiff modes rule the phonons' mean energy, and far softer ones the atoms' motion, so that Huang–Rhys factor can't be trusted. The hole is taken from its band's edge, though by this method it first traps itself in this crystal, by 0.72 eV, which would lower the zero-phonon line by as much. In our tests in GaN, this method's emission peaks were 0.15 to 0.9 eV too low.", "Cl₂ is taken as no richer than at 1000 K and 1 bar, and all else is at 0 K. With the Fermi level less than 0.99 eV above the valence-band top, or less than 0.01 eV below the conduction-band bottom, its energy is below zero, so it would form until it had pushed the Fermi level back.", "The remaining notes are on the crystal's structure and ground state.", "The crystal lies 14 meV per atom above another structure of this formula, one from the Materials Project in space group I4_1/a."], "on_the_method": {"known_error": "Twenty donors' levels were 0.15 eV from measured ones on average, but the seven deeper than 0.1 eV were 0.4 off and the worst 1.4; formation energies were 0.5 eV off for Schottky and Frenkel pairs, nearly all in halides, and a like calculation of neutral oxygen vacancies was 0.8 eV off."}}, "run_times": {"this_property": ["Our DFT code, r²SCAN single point, 2 runs (10 atoms): 5 s (32 k-points) and 11 s (144 k-points) on 4 vCPUs (AMD EPYC).", "Our DFT code, r²SCAN single point with band energies, 3 runs (10 atoms, 32 k-points): from 6 s (bands at 17 k-points) to 11 s (bands at 18 k-points) on 4 vCPUs (AMD EPYC), summing to 25 s.", "Our DFT code, HSE06 single point with band energies, 2 runs (10 atoms, 3×3×3 k-mesh): 25 s (bands at 1 k-point) and 33 s (bands at 2 k-points) on 16 vCPUs (AMD EPYC).", "Our DFT code, r²SCAN single point with band energies (10 atoms, 4×4×4 k-mesh, bands at 4 k-points): 8 s on 4 vCPUs (AMD EPYC).", "Our DFT code, r²SCAN DFPT Γ-point phonons, permittivity and Born charges with their ground state (10 atoms, 32 k-points, further k-points of its own for the field's response): 18 s on 16 vCPUs (AMD EPYC).", "pydefect, finite-size charge corrections, 14 runs: 2 to 3 s each on 4 vCPUs, summing to 29 s.", "Its runs, timed or not, include those on the perfect crystal, and any on an element, but not those behind its hull of competing phases."]}}